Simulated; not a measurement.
{"what": "The least recoil energy that knocks Cu off a surface, as in sputtering and in the ion step of plasma atomic layer etching", "surface": "bare Cu(111), then modified (added H: 3 in the cell, or 4.6 per nm²)", "kick": "It's given to the Cu atom, along the outward normal.", "series": "Other records change the material, its ending, the modifier, its coverage, the kicked atoms or the angle.", "method": "Born–Oppenheimer molecular dynamics in plane-wave PAW DFT, with r²SCAN in VASP, a cutoff of 400 eV and no dipole correction. It has a shifted 2×2 mesh, Gaussian smearing of 0.2 eV, whose free energy it follows, and the PAW files Cu and H.", "search": "The kicked atoms are given one common velocity, and the rest start still, at 0 K. Velocity Verlet moves them on VASP's forces, with no thermostat and a time step that keeps each move under about 0.1 Å. As bonds stretch, the electrons are solved again from spin-polarised starts, and a lower state is taken. A trial near the threshold then goes back to about where that state became the lower. The energy that it still gains is added to the outward motion of the kicked atoms and their ligands. A trial ends once the leading atom has turned back, or has come clear, with whatever it carries, by 2.5 Å more than the covalent radii's sum and at least 4 Å, or by 0.8 Å less once it's over the whole slab and pulled by under 0.2 eV/Å. One that does neither in 1.6 ps or 700 steps, or that nears the slab's next image, counts as not leaving. One that is clear counts as leaving if it has energy to spare. That is its kinetic energy along the normal, less the binding that remains and the numerical drift of the total energy, of which a hot molecule, or one with atoms that weren't kicked, is charged only its rise's share. The binding comes from the slab and the fragment calculated apart, each neutral and as it stands. Kicks are tried until one that takes it off and one that doesn't lie within 6%. That assumes that a stronger kick never does less, which can fail where the atom runs into others or can take them with it. Where that seemed likely, a weaker kick was tried too.", "limits": "This is one site and one direction, and counts only the first flight. What leaves is taken to be neutral, and the electrons stay in their lowest state that was found. Their total spin is free to change, which a real flight may be too quick for, and would then cost more. There are no vibrations, which would spread the threshold, and no spin–orbit coupling, which would lower it for a heavy open-shell atom. It isn't the ion energy at which sputtering begins, since an ion passes on only part of its energy, and that has to be turned outwards.", "check_against_measurements": "Three thresholds in r²SCAN were checked against electron-beam damage. A threshold's largest part is the energy to free an atom, which was checked by 24 elements' cohesive energies, without zero-point or spin–orbit terms. In r²SCAN those are a mean of 0.36 eV (6%) off, and the differences between elements 0.51 eV (25%), of which 94% have the right sign. The three thresholds meet the marks that were set beforehand, but those differences miss theirs, of 20%, so a comparison between elemental solids is rough. Cu's own cohesive energy is 3.86 eV, 10.7% over the measured one (Kittel, 2005). Its bonds to other elements weren't checked.", "slab": "Cu₆₀H₃, over 66 Å². The slab was cut from the bulk crystal, with 5 atomic layers. The lowest 2 are held at the bulk's places. The modified layer is the lowest, in r²SCAN+rVV10 in our DFT code, of those that learned potentials proposed after 8,554 trial structures. A plasma leaves a layer that is less ordered, and often thicker. Its lattice is r²SCAN+rVV10's, from our DFT code. Its free atoms were relaxed in r²SCAN in VASP, to a largest force of 0.03 eV/Å.", "threshold_in_r²SCAN": {"eV": 5.33, "between_eV": [5.08, 5.359], "found": "where the spare energy vanishes, by interpolation", "the_Cu_leaves_just_above_it_as": "Cu", "ratio_to_the_frozen_removal_energy": 1.07}, "the_kicked_atoms": {"about": "In r²SCAN, before the kick. Bonds are judged by distance, up to 1.25 times the covalent radii's sum, but none is counted between a compound's cations, and only one for an H on a non-metal. Bader's charges scatter by about 0.1 e between like atoms.", "kicked_mass_Da": 63.5, "depth_of_the_Cu_under_the_highest_atom_Å": 0.91, "bonds_to_the_rest_Å": {"Cu–Cu": [2.51, 2.51, 2.51, 2.52, 2.54, 2.55, 2.58, 2.6, 2.62], "Cu–H": [1.74, 1.74]}, "in_the_way": "Going straight, a kicked Cu would pass 1.48 Å from H 61. They're 1.74 Å apart at rest, and their covalent radii sum to 1.63.", "Bader_charges_e": {"the_kicked_Cu": 0.17, "mean_of_the_atoms_that_hold_it": {"Cu": 0.04, "H": -0.27}}}, "frozen_removal_energy": {"about": "The energy to take the kicked atoms far away with every atom frozen, theirs and the slab's, as single points on the r²SCAN structure. The slab and the free atoms are each neutral, and each the lowest that a few starting spins led to. The other methods start from r²SCAN's electronic states, and only rVV10 has long-range dispersion. Nothing relaxes, so it's more than a desorption energy.", "eV": {"r²SCAN": 4.97, "r²SCAN+rVV10": 5.23, "PBEsol": 5.26, "RPBE": 3.78}, "the_methods": "agree that it costs energy", "spread_eV": 1.48, "spread_%_of_r²SCAN's": 29.8, "moments_in_r²SCAN_μB": {"free Cu": 1, "the slab that is left": 0.0}}, "trials_in_r²SCAN": [{"kick_eV": 4.318, "outcome": "the Cu turned back", "after_fs": 170, "steps_calculated": 78, "highest_rise_Å": 2.96, "drift_of_the_total_energy_%_of_the_kick": 1.0}, {"kick_eV": 5.08, "outcome": "Cu comes clear, but would fall back", "after_fs": 231, "steps_calculated": 140, "highest_rise_Å": 3.93, "kinetic_energy_along_the_normal_eV": 0.03, "binding_that_remains_eV": 0.15, "spare_eV": -0.15, "gained_by_changes_of_spin_state_eV": 0.04, "drift_of_the_total_energy_%_of_the_kick": 0.8}, {"kick_eV": 5.359, "outcome": "Cu leaves", "after_fs": 196, "steps_calculated": 117, "highest_rise_Å": 4.11, "kinetic_energy_along_the_normal_eV": 0.21, "binding_that_remains_eV": 0.12, "spare_eV": 0.02, "gained_by_changes_of_spin_state_eV": 0.04, "drift_of_the_total_energy_%_of_the_kick": 1.3}, {"kick_eV": 5.825, "outcome": "CuH leaves", "after_fs": 144, "steps_calculated": 83, "highest_rise_Å": 3.93, "kinetic_energy_along_the_normal_eV": 0.79, "binding_that_remains_eV": 0.15, "spare_eV": 0.59, "drift_of_the_total_energy_%_of_the_kick": 1.9}, {"kick_eV": 7.261, "outcome": "CuH leaves", "after_fs": 108, "steps_calculated": 62, "highest_rise_Å": 3.83, "kinetic_energy_along_the_normal_eV": 2.06, "binding_that_remains_eV": 0.19, "spare_eV": 1.84, "drift_of_the_total_energy_%_of_the_kick": 0.5}], "the_slowest_flight_that_left": {"about": "In r²SCAN, after the kick of 5.359 eV. The rise, the kinetic energy and the pull are along the normal, for the centre of mass of the kicked atoms with any ligands that hung on them, less any that have broken away. Their moment is that within the PAW spheres, which hold only part of it.", "columns": ["fs", "rise_Å", "kinetic_energy_eV", "the_cell's_potential_energy_eV", "pull_back_eV_per_Å", "moment_μB"], "rows": [[13.99, 0.56, 5.07, 0.27, 0.73, 0.0], [27.19, 1.07, 4.64, 0.76, 1.17, 0.0], [40.39, 1.54, 3.96, 1.47, 1.73, 0.0], [55.79, 2.04, 2.97, 2.38, 2.09, 0.0], [73.39, 2.52, 2.0, 3.34, 2.2, 0.0], [97.59, 3.02, 0.95, 4.34, 1.62, 0.0], [132.06, 3.5, 0.45, 4.82, 0.74, 0.22], [184.88, 4.02, 0.23, 4.95, 0.22, 0.3]], "hardest_pull_eV_per_Å": 2.28, "at_a_rise_of_Å": 2.63, "as_Cu_comes_clear": {"angle_from_the_normal_deg": 9, "kinetic_energy_of_its_sideways_motion_eV": 0.01, "kinetic_energy_of_the_slab_eV": 0.29, "largest_move_of_an_atom_of_the_slab_Å": 0.89}}, "least_energy_of_a_particle_that_could_give_the_kick": {"about": "By the kinematics of one elastic head-on collision, from the r²SCAN threshold. They hold only for one direct hit from behind the atom, as by an electron that has crossed a thin foil, and aren't thresholds for a plasma's ions.", "an_ion_eV": {"He": 23.9, "Ne": 7.28, "Ar": 5.62, "Kr": 5.43, "Xe": 6.06}, "an_electron_keV": 136.0}, "tests_of_the_method": {"The frozen removal energy in r²SCAN on a shifted 4×4 mesh": {"eV": 5.05, "difference_eV": 0.08, "difference_%": 1.6}}, "structure": {"about": "In Å, with atoms counted from 0.", "cell": [[8.721, 0.0, 0.0], [-4.36, 7.553, 0.0], [0.0, 0.0, 23.2]], "symbols": ["Cu", "Cu", "Cu", "Cu", "Cu", "Cu", "Cu", "Cu", "Cu", "Cu", "Cu", "Cu", "Cu", "Cu", "Cu", "Cu", "Cu", "Cu", "Cu", "Cu", "Cu", "Cu", "Cu", "Cu", "Cu", "Cu", "Cu", "Cu", "Cu", "Cu", "Cu", "Cu", "Cu", "Cu", "Cu", "Cu", "Cu", "Cu", "Cu", "Cu", "Cu", "Cu", "Cu", "Cu", "Cu", "Cu", "Cu", "Cu", "Cu", "Cu", "Cu", "Cu", "Cu", "Cu", "Cu", "Cu", "Cu", "Cu", "Cu", "Cu", "H", "H", "H"], "positions": [[-1.454, 2.518, 2.0], [-1.454, 5.035, 2.0], [-3.634, 6.294, 2.0], [0.727, 1.259, 2.0], [0.727, 3.776, 2.0], [2.907, 0.0, 2.0], [2.907, 2.518, 2.0], [2.907, 5.035, 2.0], [0.727, 6.294, 2.0], [5.087, 1.259, 2.0], [5.087, 3.776, 2.0], [7.267, 0.0, 2.0], [-0.727, 1.259, 4.056], [-0.727, 3.776, 4.056], [-2.907, 5.035, 4.056], [1.454, 0.0, 4.056], [1.454, 2.518, 4.056], [-0.727, 6.294, 4.056], [3.634, 1.259, 4.056], [3.634, 3.776, 4.056], [1.454, 5.035, 4.056], [5.814, 0.0, 4.056], [5.814, 2.518, 4.056], [3.634, 6.294, 4.056], [0.0, -0.001, 6.12], [0.001, 2.518, 6.12], [-2.183, 3.771, 6.114], [-2.185, 6.294, 6.104], [2.178, 1.255, 6.117], [0.004, 5.031, 6.108], [4.361, -0.002, 6.117], [4.359, 2.516, 6.114], [2.18, 3.771, 6.139], [2.175, 6.288, 6.108], [6.538, 1.26, 6.105], [4.358, 5.031, 6.116], [-3.636, 6.29, 8.206], [0.72, 1.255, 8.198], [-1.453, 2.515, 8.2], [-1.444, 5.047, 8.147], [2.906, -0.014, 8.191], [0.722, 3.778, 8.198], [0.724, 6.294, 8.21], [5.093, 1.255, 8.192], [2.915, 2.499, 8.2], [2.908, 5.043, 8.196], [7.244, -0.001, 8.155], [5.093, 3.776, 8.195], [-2.902, 5.039, 10.253], [1.445, 0.01, 10.223], [-0.742, 1.254, 10.26], [-0.731, 3.777, 10.259], [-0.723, 6.285, 10.347], [1.45, 2.507, 10.23], [1.474, 4.993, 10.228], [5.812, -0.011, 10.35], [3.633, 1.251, 10.27], [3.638, 3.77, 10.227], [3.628, 6.295, 10.254], [5.805, 2.523, 10.224], [-1.483, 4.996, 11.224], [-0.014, 7.587, 11.256], [2.936, 7.532, 11.224]], "held_atoms": [0, 1, 2, 3, 4, 5, 6, 7, 8, 9, 10, 11, 12, 13, 14, 15, 16, 17, 18, 19, 20, 21, 22, 23], "kicked_atoms": [52], "direction_of_the_kick": [0, 0, 1], "moves_of_over_0.2_Å_by_the_end_of_the_trial_at_5.359_eV": {"Cu 52": [-0.1, -0.09, 4.11], "Cu 55": [0.07, 0.01, 0.21], "H 60": [-0.44, -0.75, 0.16], "H 61": [0.26, 0.52, 0.33]}}, "run_times": ["r²SCAN relaxation in VASP, 2 runs (63 atoms): 1,901 to 3,633 s each on 32 vCPUs (AMD EPYC).", "single point in VASP (r²SCAN), 8 runs (61 to 63 atoms): 167 to 1,302 s each on 32 vCPUs (AMD EPYC).", "single points of a free atom or molecule in VASP, in several spin states (r²SCAN), 3 runs (1 to 2 atoms): 79 to 100 s each on 16 vCPUs (AMD EPYC, Intel Xeon).", "a leg of a r²SCAN trajectory in VASP, 13 runs (63 atoms): 1,939 to 5,927 s each on 32 vCPUs (AMD EPYC, Intel Xeon).", "single points in VASP (r²SCAN, r²SCAN+rVV10, PBEsol, RPBE), 2 runs (62 to 63 atoms): 363 to 370 s each on 32 vCPUs (Intel Xeon).", "single points of a free atom or molecule in VASP, in several spin states (r²SCAN, r²SCAN+rVV10, PBEsol, RPBE) (1 atoms): 105 s on 16 vCPUs (AMD EPYC).", "r²SCAN single point in VASP, with Bader's charges by critic2 (63 atoms): 386 s on 32 vCPUs (AMD EPYC)."]}